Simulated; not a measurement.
{"material": "amorphous Pr₀.₆Ga₀.₄O₁.₅ on Si", "family": "amorphous insulators on silicon, germanium and other cubic channels", "design": {"channel": "Si", "host": "Pr", "guest": "Ga", "share": 0.4, "nitrogen": 0}, "what": "one periodic stack of amorphous Pr₀.₆Ga₀.₄O₁.₅ and Si(001), with two interfaces", "formula": "Ga18Pr28O85Si88", "method": "A stack is periodic, with two abrupt interfaces on Si(001), and has no native oxide, interlayer, hydrogen or fixed charge. The insulator has just enough extra anions to take the electrons of the faces' cut bonds. The insulator was melted and quenched between the faces by the learned potential PET-MAD, with every mass set to 25 u, under restraints that keep the channel whole, its back bonds free of anions, the anions apart and the film unpolarised. Then r²SCAN relaxed it for up to about eight steps at one k-point, with the channel's inner planes held, and lined up the two sides by the potentials at their atoms. The insulator's edges are medians over 6 cells of the glass alone, which PET-MAD quenched and r²SCAN relaxed. They are from PBE0 with 1/ε∞ of exact exchange, in one snapshot of PET-MAD's zero-point and 300 K vibrations. The channel's edges are HSE06's at r²SCAN's lattice, with the valence edge raised as spin–orbit coupling raises r²SCAN's. The code is our DFT code, but for the channel's lattice and spin–orbit shift and the glass's ε∞, which are VASP's.", "check_against_measurements": {"summary": "This method failed its check, against internal photoemission from one group on 12 channels and photoemission from seven groups on silicon. Between channels, a change in the insulator's conduction edge over the channel's valence edge was 0.68 eV off (root mean square), where 0.5 was allowed and predicting no change gives 0.70. A change of insulator was 0.69 eV off for electrons, against 0.64, and 0.87 for holes, against 0.92. Without silica, both were about twice as far off as predicting no change. Against internal photoemission, the conduction edges of insulators other than silica lay 0.5 eV too low on silicon, on average, and 0.5 eV too high on germanium. Barriers for holes were 0.7 eV too high on average, and Al₂O₃'s and HfO₂'s on silicon 0.9 to 2.3 eV too high. Nine of the alloy channels weren't compared, SiGe among them. The channel's gap, which the barrier for electrons subtracts, is unchecked, as are the density, the permittivity and the bonds.", "properties": {}}, "known_limit": "Where our DFT code holds a lanthanide's 4f shell in the core, it uses pslibrary's PAW files with an added f projector. That projector was set by agreement with VASP, so a repeat in VASP isn't wholly independent.", "caveats": ["The potential feels no long-range field, and it sets where the ions near the interface end up, and so the interface's dipole. Melting eight pairs again in r²SCAN moved their mean barriers by up to 0.7 eV, and the standard errors leave that out.", "A stack has a gap if r²SCAN gives it over 0.3 eV at its one k-point. The others are averaged in, and the mean is unsound if they are the majority.", "The learned potential treated Pr as La. DFT has Pr with its 4f shell in the core, so the edges leave out any 4f levels.", "By our own rule, a cell is partly crystallised if its cations' strongest Bragg peak is over half a perfect crystal's. Glassy ones have 0.15 to 0.4 of it, and some lie between.", "The hybrid's gaps of these glasses can miss those of real films by about 2 eV either way. Silica's is 9.9 eV against a measured 8.9 (Afanas'ev and Stesmans, 2000)."], "this_stack": {"electron_barrier_ev": 1.666, "hole_barrier_ev": 2.299, "r2scan_gap_at_one_k_point_ev": 1.252}, "mean_of_all_stacks": {"electron_barrier_ev": 1.51, "hole_barrier_ev": 2.455, "percent_with_a_gap": 60.0}, "partly_crystallised": false, "strongest_bragg_peak_of_the_cations": 0.244, "mean_atom_of_the_channel_faces": {"bonds_to_insulator_anions": 2.0, "bonds_to_insulator_cations": 0.0, "bonds_along_the_face": 0.0, "share_with_under_four_bonds": 0.0}, "largest_force_left_ev_angstrom": 0.167, "quench_ps": 13.8, "structure_from_learned_potential": {"lattice_angstrom": [[10.88, 0.0, 0.0], [0.0, 10.88, 0.0], [0.0, 0.0, 32.256]], "sites_fractional": [["Si", 0.0284, 0.0137, 0.4208], ["Si", 0.2363, 0.222, 0.4201], ["Si", 0.992, 0.4721, 0.4226], ["Si", 0.271, 0.7697, 0.4161], ["Si", 0.4765, 0.9767, 0.4209], ["Si", 0.7812, 0.2612, 0.4215], ["Si", 0.5316, 0.5159, 0.4219], ["Si", 0.7408, 0.7222, 0.4286], ["Si", 0.1311, 0.3696, 0.3793], ["Si", 0.3805, 0.1224, 0.3782], ["Si", 0.1284, 0.8756, 0.3762], ["Si", 0.3851, 0.6218, 0.3799], ["Si", 0.6343, 0.3711, 0.3805], ["Si", 0.8826, 0.1193, 0.3797], ["Si", 0.6319, 0.8688, 0.3847], ["Si", 0.882, 0.6224, 0.3834], ["Si", 0.0014, 0.2493, 0.3369], ["Si", 0.2524, 0.0024, 0.3356], ["Si", 0.9985, 0.7482, 0.338], ["Si", 0.2531, 0.5006, 0.3381], ["Si", 0.5035, 0.2522, 0.3379], ["Si", 0.7491, 0.9973, 0.3395], ["Si", 0.5055, 0.7523, 0.3381], ["Si", 0.755, 0.502, 0.3384], ["Si", 0.125, 0.125, 0.2951], ["Si", 0.375, 0.375, 0.2951], ["Si", 0.125, 0.625, 0.2951], ["Si", 0.375, 0.875, 0.2951], ["Si", 0.625, 0.125, 0.2951], ["Si", 0.875, 0.375, 0.2951], ["Si", 0.625, 0.625, 0.2951], ["Si", 0.875, 0.875, 0.2951], ["Si", 0.0, 0.0, 0.253], ["Si", 0.25, 0.25, 0.253], ["Si", 0.0, 0.5, 0.253], ["Si", 0.25, 0.75, 0.253], ["Si", 0.5, 0.0, 0.253], ["Si", 0.75, 0.25, 0.253], ["Si", 0.5, 0.5, 0.253], ["Si", 0.75, 0.75, 0.253], ["Si", 0.125, 0.375, 0.2108], ["Si", 0.375, 0.125, 0.2108], ["Si", 0.125, 0.875, 0.2108], ["Si", 0.375, 0.625, 0.2108], ["Si", 0.625, 0.375, 0.2108], ["Si", 0.875, 0.125, 0.2108], ["Si", 0.625, 0.875, 0.2108], ["Si", 0.875, 0.625, 0.2108], ["Si", 0.0, 0.25, 0.1686], ["Si", 0.25, 0.0, 0.1686], ["Si", 0.0, 0.75, 0.1686], ["Si", 0.25, 0.5, 0.1686], ["Si", 0.5, 0.25, 0.1686], ["Si", 0.75, 0.0, 0.1686], ["Si", 0.5, 0.75, 0.1686], ["Si", 0.75, 0.5, 0.1686], ["Si", 0.125, 0.125, 0.1265], ["Si", 0.375, 0.375, 0.1265], ["Si", 0.125, 0.625, 0.1265], ["Si", 0.375, 0.875, 0.1265], ["Si", 0.625, 0.125, 0.1265], ["Si", 0.875, 0.375, 0.1265], ["Si", 0.625, 0.625, 0.1265], ["Si", 0.875, 0.875, 0.1265], ["Si", 0.0065, 0.9945, 0.0846], ["Si", 0.2478, 0.2544, 0.0861], ["Si", 0.9993, 0.5011, 0.0831], ["Si", 0.2513, 0.7482, 0.0819], ["Si", 0.5023, 0.998, 0.0833], ["Si", 0.7498, 0.2515, 0.0841], ["Si", 0.5005, 0.5002, 0.0839], ["Si", 0.745, 0.7539, 0.0834], ["Si", 0.1289, 0.3769, 0.0414], ["Si", 0.3753, 0.1316, 0.0459], ["Si", 0.129, 0.8725, 0.0382], ["Si", 0.378, 0.6219, 0.0394], ["Si", 0.6291, 0.3798, 0.0411], ["Si", 0.8842, 0.1277, 0.0458], ["Si", 0.6234, 0.8774, 0.0367], ["Si", 0.8691, 0.6266, 0.0421], ["Si", 0.0229, 0.23, 0.0018], ["Si", 0.2367, 0.0318, 0.0026], ["Si", 0.972, 0.7673, 0.9998], ["Si", 0.272, 0.4772, 0.9973], ["Si", 0.4845, 0.2679, 0.0033], ["Si", 0.7819, 0.9954, 0.0019], ["Si", 0.5161, 0.723, 0.9942], ["Si", 0.7317, 0.5222, 0.9968], ["O", 0.2327, 0.6614, 0.5439], ["O", 0.7477, 0.8182, 0.5562], ["O", 0.6032, 0.6445, 0.8455], ["Pr", 0.5425, 0.2581, 0.4948], ["O", 0.5404, 0.2768, 0.7258], ["Pr", 0.0095, 0.5062, 0.9264], ["O", 0.7628, 0.399, 0.7441], ["O", 0.2494, 0.9798, 0.8088], ["Pr", 0.0522, 0.0628, 0.787], ["O", 0.6039, 0.3526, 0.8806], ["Pr", 0.4145, 0.0997, 0.7414], ["O", 0.3911, 0.8558, 0.5276], ["O", 0.1354, 0.8685, 0.9046], ["O", 0.2976, 0.6089, 0.6612], ["O", 0.7027, 0.1899, 0.8063], ["O", 0.5026, 0.3, 0.6085], ["O", 0.9882, 0.9569, 0.4648], ["Pr", 0.8355, 0.4774, 0.6733], ["O", 0.102, 0.0876, 0.6272], ["Pr", 0.1639, 0.8671, 0.5099], ["Pr", 0.955, 0.8709, 0.6202], ["Pr", 0.4159, 0.4018, 0.6752], ["Ga", 0.2338, 0.9984, 0.9092], ["Pr", 0.7603, 0.1745, 0.7275], ["O", 0.7997, 0.2556, 0.662], ["O", 0.6996, 0.925, 0.8887], ["O", 0.6234, 0.0681, 0.5381], ["O", 0.4683, 0.5451, 0.5486], ["Ga", 0.2357, 0.2163, 0.5193], ["Ga", 0.5979, 0.416, 0.7527], ["O", 0.7437, 0.2103, 0.4677], ["Pr", 0.2739, 0.3993, 0.7995], ["O", 0.6458, 0.5095, 0.6251], ["O", 0.245, 0.3335, 0.6281], ["O", 0.8782, 0.0646, 0.5745], ["Pr", 0.3482, 0.1156, 0.618], ["O", 0.8782, 0.8843, 0.987], ["O", 0.1232, 0.1233, 0.9884], ["O", 0.1217, 0.103, 0.5348], ["O", 0.5146, 0.5448, 0.7302], ["O", 0.9563, 0.0733, 0.8632], ["Ga", 0.0531, 0.2096, 0.8721], ["O", 0.0982, 0.5181, 0.7889], ["O", 0.2512, 0.3959, 0.7288], ["O", 0.3797, 0.4791, 0.873], ["O", 0.626, 0.6231, 0.984], ["O", 0.5162, 0.037, 0.4653], ["Pr", 0.2649, 0.5164, 0.488], ["Ga", 0.6078, 0.9411, 0.6741], ["O", 0.9669, 0.2866, 0.9598], ["O", 0.8756, 0.7934, 0.8463], ["O", 0.8719, 0.5644, 0.8252], ["O", 0.923, 0.6049, 0.7241], ["O", 0.9881, 0.8214, 0.5419], ["Pr", 0.7709, 0.2665, 0.9238], ["O", 0.9745, 0.2318, 0.7443], ["O", 0.1022, 0.6165, 0.8722], ["O", 0.1125, 0.2621, 0.8203], ["Ga", 0.4798, 0.9945, 0.522], ["O", 0.1754, 0.0528, 0.7264], ["O", 0.1333, 0.1183, 0.4325], ["Pr", 0.5468, 0.9723, 0.9303], ["Ga", 0.1967, 0.9073, 0.6991], ["O", 0.5056, 0.9443, 0.8], ["Ga", 0.0255, 0.1526, 0.5816], ["O", 0.8715, 0.563, 0.5406], ["O", 0.0542, 0.8269, 0.686], ["O", 0.4585, 0.7694, 0.9509], ["O", 0.7889, 0.4657, 0.9543], ["Ga", 0.4001, 0.0248, 0.8356], ["O", 0.796, 0.7683, 0.4731], ["O", 0.3663, 0.8784, 0.4325], ["O", 0.068, 0.7785, 0.7861], ["Ga", 0.8559, 0.7189, 0.5274], ["Pr", 0.1397, 0.4756, 0.5999], ["Ga", 0.0247, 0.65, 0.8223], ["Pr", 0.9228, 0.3789, 0.7966], ["O", 0.2891, 0.8047, 0.7363], ["O", 0.3718, 0.9276, 0.8831], ["O", 0.9795, 0.3154, 0.5768], ["O", 0.8738, 0.6815, 0.635], ["O", 0.8635, 0.9934, 0.7634], ["O", 0.3435, 0.1865, 0.6817], ["Pr", 0.6719, 0.7192, 0.6158], ["Pr", 0.8088, 0.9845, 0.5118], ["O", 0.5348, 0.2123, 0.9593], ["O", 0.0455, 0.4502, 0.6664], ["O", 0.2882, 0.2671, 0.4653], ["O", 0.606, 0.0134, 0.7245], ["O", 0.2033, 0.1641, 0.897], ["Pr", 0.8661, 0.8044, 0.7267], ["Pr", 0.294, 0.7025, 0.8909], ["O", 0.383, 0.1379, 0.5345], ["O", 0.3999, 0.1942, 0.8096], ["O", 0.7104, 0.7668, 0.7787], ["O", 0.6706, 0.3483, 0.5444], ["Ga", 0.7574, 0.6852, 0.8275], ["O", 0.3153, 0.0116, 0.9602], ["Pr", 0.8824, 0.3806, 0.5177], ["O", 0.7723, 0.9033, 0.6607], ["Ga", 0.5623, 0.2435, 0.8312], ["O", 0.634, 0.6175, 0.4376], ["O", 0.0487, 0.4945, 0.4683], ["O", 0.3054, 0.9069, 0.6556], ["Ga", 0.3833, 0.7544, 0.6555], ["O", 0.9401, 0.3381, 0.8797], ["O", 0.7517, 0.0665, 0.9587], ["Ga", 0.3934, 0.6987, 0.557], ["Pr", 0.1208, 0.2439, 0.6866], ["Pr", 0.7148, 0.9716, 0.8187], ["O", 0.3299, 0.7047, 0.8177], ["O", 0.8793, 0.3723, 0.4344], ["Ga", 0.5633, 0.4392, 0.5809], ["O", 0.9899, 0.7045, 0.9549], ["O", 0.5286, 0.4051, 0.8055], ["O", 0.3769, 0.3676, 0.9841], ["O", 0.5085, 0.1272, 0.8743], ["Ga", 0.233, 0.8183, 0.7916], ["Pr", 0.6954, 0.1802, 0.6056], ["Pr", 0.1315, 0.5944, 0.7165], ["O", 0.218, 0.5192, 0.9526], ["O", 0.5369, 0.785, 0.6829], ["Ga", 0.5422, 0.4951, 0.8554], ["O", 0.2111, 0.3737, 0.5367], ["Pr", 0.4998, 0.7365, 0.7637], ["Pr", 0.9185, 0.894, 0.9056], ["O", 0.2073, 0.7185, 0.4582], ["Pr", 0.3876, 0.2911, 0.91], ["O", 0.4582, 0.7539, 0.6042], ["O", 0.4707, 0.4482, 0.4614], ["O", 0.5527, 0.0412, 0.6326]]}, "structure_after_r2scan": {"lattice_angstrom": [[10.88, 0.0, 0.0], [0.0, 10.88, 0.0], [0.0, 0.0, 32.256]], "sites_fractional": [["Si", 0.0239, 0.0131, 0.4219], ["Si", 0.2331, 0.2184, 0.4202], ["Si", 0.9886, 0.4683, 0.4237], ["Si", 0.2677, 0.7661, 0.4167], ["Si", 0.4722, 0.9737, 0.4205], ["Si", 0.7755, 0.2602, 0.4218], ["Si", 0.5274, 0.514, 0.4218], ["Si", 0.7378, 0.7174, 0.4304], ["Si", 0.1285, 0.3679, 0.38], ["Si", 0.3775, 0.1202, 0.3779], ["Si", 0.1248, 0.8739, 0.3774], ["Si", 0.3828, 0.6208, 0.3797], ["Si", 0.631, 0.3705, 0.3803], ["Si", 0.8799, 0.1192, 0.3803], ["Si", 0.6315, 0.867, 0.3858], ["Si", 0.8801, 0.6202, 0.3846], ["Si", 0.9999, 0.248, 0.337], ["Si", 0.249, 0.9995, 0.3357], ["Si", 0.9965, 0.7465, 0.3383], ["Si", 0.2512, 0.4987, 0.3381], ["Si", 0.5014, 0.2506, 0.3376], ["Si", 0.7481, 0.996, 0.3395], ["Si", 0.5047, 0.7515, 0.3383], ["Si", 0.754, 0.5011, 0.3384], ["Si", 0.125, 0.125, 0.2951], ["Si", 0.375, 0.375, 0.2951], ["Si", 0.125, 0.625, 0.2951], ["Si", 0.375, 0.875, 0.2951], ["Si", 0.625, 0.125, 0.2951], ["Si", 0.875, 0.375, 0.2951], ["Si", 0.625, 0.625, 0.2951], ["Si", 0.875, 0.875, 0.2951], ["Si", 0.0, 0.0, 0.253], ["Si", 0.25, 0.25, 0.253], ["Si", 0.0, 0.5, 0.253], ["Si", 0.25, 0.75, 0.253], ["Si", 0.5, 0.0, 0.253], ["Si", 0.75, 0.25, 0.253], ["Si", 0.5, 0.5, 0.253], ["Si", 0.75, 0.75, 0.253], ["Si", 0.125, 0.375, 0.2108], ["Si", 0.375, 0.125, 0.2108], ["Si", 0.125, 0.875, 0.2108], ["Si", 0.375, 0.625, 0.2108], ["Si", 0.625, 0.375, 0.2108], ["Si", 0.875, 0.125, 0.2108], ["Si", 0.625, 0.875, 0.2108], ["Si", 0.875, 0.625, 0.2108], ["Si", 0.0, 0.25, 0.1686], ["Si", 0.25, 0.0, 0.1686], ["Si", 0.0, 0.75, 0.1686], ["Si", 0.25, 0.5, 0.1686], ["Si", 0.5, 0.25, 0.1686], ["Si", 0.75, 0.0, 0.1686], ["Si", 0.5, 0.75, 0.1686], ["Si", 0.75, 0.5, 0.1686], ["Si", 0.125, 0.125, 0.1265], ["Si", 0.375, 0.375, 0.1265], ["Si", 0.125, 0.625, 0.1265], ["Si", 0.375, 0.875, 0.1265], ["Si", 0.625, 0.125, 0.1265], ["Si", 0.875, 0.375, 0.1265], ["Si", 0.625, 0.625, 0.1265], ["Si", 0.875, 0.875, 0.1265], ["Si", 0.0045, 0.9956, 0.0845], ["Si", 0.2466, 0.2548, 0.0861], ["Si", 0.9958, 0.5047, 0.0833], ["Si", 0.248, 0.7507, 0.0812], ["Si", 0.4996, 0.9999, 0.0835], ["Si", 0.7466, 0.2539, 0.0842], ["Si", 0.4969, 0.5027, 0.0829], ["Si", 0.7439, 0.7545, 0.0836], ["Si", 0.1225, 0.3771, 0.0429], ["Si", 0.3715, 0.1306, 0.045], ["Si", 0.1231, 0.8744, 0.0365], ["Si", 0.3726, 0.6257, 0.0377], ["Si", 0.6249, 0.3802, 0.04], ["Si", 0.8787, 0.1276, 0.0467], ["Si", 0.6209, 0.8786, 0.0381], ["Si", 0.8654, 0.6286, 0.041], ["Si", 0.0117, 0.2348, 0.0029], ["Si", 0.2276, 0.0378, 0.0012], ["Si", 0.9628, 0.7723, 0.9972], ["Si", 0.2615, 0.476, 0.998], ["Si", 0.4779, 0.2684, 0.0021], ["Si", 0.7739, 0.9982, 0.0025], ["Si", 0.5135, 0.7329, 0.9939], ["Si", 0.7242, 0.5264, 0.9958], ["O", 0.2092, 0.6577, 0.5445], ["O", 0.7342, 0.8124, 0.5586], ["O", 0.5776, 0.6478, 0.8413], ["Pr", 0.5284, 0.2521, 0.4928], ["O", 0.5057, 0.2849, 0.7227], ["Pr", 0.9937, 0.5063, 0.9255], ["O", 0.7262, 0.4083, 0.74], ["O", 0.2186, 0.9927, 0.8052], ["Pr", 0.0185, 0.0755, 0.7826], ["O", 0.5808, 0.3566, 0.8794], ["Pr", 0.3834, 0.1056, 0.7397], ["O", 0.3669, 0.8582, 0.5277], ["O", 0.1118, 0.8835, 0.9043], ["O", 0.271, 0.6117, 0.6565], ["O", 0.6643, 0.1891, 0.801], ["O", 0.4802, 0.3091, 0.608], ["O", 0.9788, 0.9584, 0.4661], ["Pr", 0.8072, 0.4806, 0.6714], ["O", 0.0643, 0.0852, 0.627], ["Pr", 0.1456, 0.8608, 0.5107], ["Pr", 0.9215, 0.8934, 0.6214], ["Pr", 0.3825, 0.4001, 0.6722], ["Ga", 0.2118, 0.0132, 0.9067], ["Pr", 0.7283, 0.1819, 0.7253], ["O", 0.7653, 0.2621, 0.6586], ["O", 0.6873, 0.9948, 0.8847], ["O", 0.6092, 0.0612, 0.5375], ["O", 0.4441, 0.547, 0.5459], ["Ga", 0.2271, 0.2138, 0.5188], ["Ga", 0.5617, 0.4226, 0.7503], ["O", 0.7328, 0.21, 0.4677], ["Pr", 0.2574, 0.4038, 0.7951], ["O", 0.6291, 0.5213, 0.621], ["O", 0.2164, 0.3278, 0.6248], ["O", 0.856, 0.0727, 0.5717], ["Pr", 0.3147, 0.1189, 0.6153], ["O", 0.8708, 0.8909, 0.9843], ["O", 0.1141, 0.1309, 0.9888], ["O", 0.1235, 0.0939, 0.5383], ["O", 0.466, 0.5483, 0.7311], ["O", 0.9505, 0.0788, 0.8574], ["Ga", 0.0353, 0.2228, 0.8662], ["O", 0.0932, 0.5395, 0.7856], ["O", 0.2142, 0.3996, 0.7242], ["O", 0.3557, 0.4892, 0.8713], ["O", 0.6199, 0.6291, 0.9833], ["O", 0.5058, 0.0352, 0.4654], ["Pr", 0.2611, 0.5136, 0.4888], ["Ga", 0.5739, 0.9535, 0.6722], ["O", 0.9486, 0.2934, 0.9626], ["O", 0.8217, 0.8141, 0.8468], ["O", 0.8584, 0.5772, 0.8253], ["O", 0.9053, 0.5861, 0.7292], ["O", 0.9714, 0.8297, 0.5473], ["Pr", 0.7537, 0.2691, 0.9224], ["O", 0.9417, 0.2406, 0.7385], ["O", 0.0834, 0.6254, 0.8718], ["O", 0.0847, 0.2796, 0.8139], ["Ga", 0.463, 0.9924, 0.5222], ["O", 0.1469, 0.0582, 0.7234], ["O", 0.1302, 0.116, 0.4345], ["Pr", 0.5255, 0.9957, 0.9267], ["Ga", 0.168, 0.9133, 0.6963], ["O", 0.4746, 0.9501, 0.7983], ["Ga", 0.0071, 0.1518, 0.5783], ["O", 0.8859, 0.5645, 0.5479], ["O", 0.028, 0.8286, 0.6836], ["O", 0.4603, 0.789, 0.9512], ["O", 0.777, 0.4709, 0.9525], ["Ga", 0.368, 0.0346, 0.833], ["O", 0.7914, 0.7608, 0.4759], ["O", 0.3645, 0.8738, 0.4322], ["O", 0.0356, 0.795, 0.7877], ["Ga", 0.8496, 0.7158, 0.5321], ["Pr", 0.1148, 0.4775, 0.5942], ["Ga", 0.014, 0.6548, 0.8207], ["Pr", 0.9108, 0.4137, 0.7816], ["O", 0.2576, 0.8073, 0.7336], ["O", 0.3473, 0.9341, 0.8808], ["O", 0.9698, 0.3134, 0.5696], ["O", 0.8233, 0.6993, 0.6528], ["O", 0.8349, 0.9961, 0.7572], ["O", 0.3113, 0.1903, 0.6796], ["Pr", 0.6423, 0.731, 0.6177], ["Pr", 0.7921, 0.9779, 0.512], ["O", 0.5208, 0.2156, 0.9568], ["O", 0.0163, 0.4598, 0.6599], ["O", 0.2871, 0.2643, 0.4653], ["O", 0.5727, 0.0228, 0.7226], ["O", 0.1843, 0.1803, 0.894], ["Pr", 0.8408, 0.7951, 0.723], ["Pr", 0.2709, 0.7185, 0.8875], ["O", 0.3759, 0.1399, 0.5349], ["O", 0.3698, 0.2031, 0.8045], ["O", 0.6838, 0.7638, 0.7741], ["O", 0.6504, 0.35, 0.5435], ["Ga", 0.7335, 0.6884, 0.8242], ["O", 0.3001, 0.0245, 0.9572], ["Pr", 0.8576, 0.3868, 0.5171], ["O", 0.739, 0.9335, 0.6561], ["Ga", 0.5325, 0.2474, 0.8294], ["O", 0.6307, 0.6128, 0.4395], ["O", 0.0432, 0.4917, 0.4696], ["O", 0.2737, 0.9111, 0.6518], ["Ga", 0.3545, 0.7598, 0.6537], ["O", 0.9207, 0.3407, 0.8812], ["O", 0.734, 0.074, 0.9615], ["Ga", 0.3697, 0.6991, 0.5565], ["Pr", 0.0922, 0.248, 0.6827], ["Pr", 0.6876, 0.9747, 0.8127], ["O", 0.3039, 0.7217, 0.8159], ["O", 0.8738, 0.3703, 0.4363], ["Ga", 0.5426, 0.444, 0.5792], ["O", 0.9772, 0.7055, 0.9531], ["O", 0.5008, 0.4092, 0.8043], ["O", 0.3689, 0.3689, 0.9853], ["O", 0.4615, 0.1426, 0.8725], ["Ga", 0.2025, 0.8307, 0.7889], ["Pr", 0.6634, 0.1775, 0.6038], ["Pr", 0.1129, 0.5963, 0.711], ["O", 0.2012, 0.5056, 0.9528], ["O", 0.5076, 0.7943, 0.6817], ["Ga", 0.5192, 0.499, 0.8539], ["O", 0.2053, 0.3704, 0.5359], ["Pr", 0.4699, 0.7437, 0.7629], ["Pr", 0.8951, 0.9135, 0.9011], ["O", 0.204, 0.7152, 0.4587], ["Pr", 0.3627, 0.3065, 0.9103], ["O", 0.4326, 0.7569, 0.6032], ["O", 0.463, 0.4455, 0.4608], ["O", 0.5136, 0.0447, 0.6292]]}, "definitions": "The barrier for holes is the channel's valence edge less the insulator's, and that for electrons is the insulator's conduction edge less the channel's. By our own rule, the glass's valence edge passes over one filled level for every 20 anions, which in oxides usually puts it 0.2 to 0.7 eV under the highest, and with nitrogen can put it further. Its conduction edge passes over up to as many empty levels that are spread over fewer than ten atoms.", "run_times": ["r²SCAN and HSE06 on the channel's crystal in our DFT code (8 atoms): 26 s on 16 vCPUs (Intel Xeon).", "melt, quench and vibrations of the glass with PET-MAD, 6 runs (100 atoms): 980 to 1,874 s each on 4 vCPUs (AMD EPYC, Intel Xeon).", "r²SCAN relaxation of the glass in our DFT code, 6 runs (100 atoms): 246 to 1,194 s each on 16 vCPUs (Intel Xeon).", "levels of the glass in our DFT code, once with HSE06 and twice with dielectric-dependent PBE0, 6 runs (100 atoms): 304 to 681 s each on 16 vCPUs (AMD EPYC, Intel Xeon).", "melt and quench of the insulator on the channel with PET-MAD, 10 runs (219 atoms): 520 to 1,505 s each on 16 vCPUs (AMD EPYC, Intel Xeon).", "r²SCAN relaxation of the stack in our DFT code, 10 runs (219 atoms): 236 to 519 s each on 16 vCPUs (Intel Xeon)."]}